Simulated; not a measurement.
{"formula": "ScRhGa2", "space_group": "Cmcm", "property": "electric field gradients and quadrupole couplings", "method": {"name": "r²SCAN", "program": "dft", "known_error": "In our tests on 74 crystals, 83 quadrupole couplings of various elements lay typically 10% from the measured ones, and within 25% four times in five, though small ones can be far off."}, "notes": ["The gradients are for atoms at rest. Vzz is the tensor's principal value of largest size. A coupling is the size of eQVzz/h, for the isotope's tabulated quadrupole moment Q (Stone, IAEA, INDC(NDS)-0833, 2021)."], "caution": "Some of these results are doubtful; see the notes after them.", "structure": {"cell": {"a": 4.211, "b": 9.624, "c": 6.518}, "sites": [["Sc", "4c", 0, 0.0808, 0.25], ["Rh", "4c", 0, 0.7981, 0.25], ["Ga", "8f", 0, 0.3674, 0.051]], "relaxed_in": "r²SCAN", "starting_structure": "a guess, made by putting other elements into a structure that a learned potential had relaxed, and scaling its cell"}, "values": {"sites": {"Sc": {"Vzz_1e21_V_per_m2": -2.99, "asymmetry": 0.71, "isotope": "45Sc", "quadrupole_coupling_size_MHz": 15.9, "highest_NQR_line_MHz": 3.23}, "Rh": {"Vzz_1e21_V_per_m2": 4.0, "asymmetry": 0.96}, "Ga": {"Vzz_1e21_V_per_m2": 4.86, "asymmetry": 0.04, "Vzz_axis": "at 46° to its shortest bond (to Rh)", "isotope": "69Ga", "quadrupole_coupling_size_MHz": 20.1, "highest_NQR_line_MHz": 10.1}}}, "ground_state": {"method": "r²SCAN", "program": "dft", "energy_above_hull_meV_per_atom": 25, "magnetic_order": "none"}, "notes_on_the_results": {"notes": ["Among the atoms of Ga, Vzz lies along 2 different directions.", "By Löwdin's projections, Ga's p orbital along the axis of Vzz holds 0.74 electrons, and the two across it 0.83 each on average. These counts move charge from anions to cations, so they compare only between sites with like neighbours, and to about 0.03 electron. In our tests an imbalance of under 0.2 electron followed the gradient poorly.", "At Sc and Rh, a coarser mesh of k-points may change the gradient by up to a quarter, or by 0.04 × 10²¹ V/m² where it is small.", "Where the asymmetry is near 1, Vzz's sign and axis say little."]}, "run_times": {"this_property": ["r²SCAN single point with electric field gradients, 2 runs (8 atoms): 20 s (1,350 k-points) and 28 s (3,240 k-points) on 16 vCPUs (Intel Xeon).", "r²SCAN single point (8 atoms, 750 k-points): 51 s on 4 vCPUs (Intel Xeon).", "Together these used 16 vCPU-minutes."]}}